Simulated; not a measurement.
{"formula": "Sc5TiAl3", "space_group": "P6_3/mcm", "property": "magnetic ground state among collinear orders", "method": {"name": "r²SCAN", "program": "dft", "known_error": "On metals with no moment on V to Ni or in an f shell in our tests, it told rightly whether a magnet has a net moment or is an antiferromagnet in 4 of 7, gave moments to 7 of 18 that have no magnetic order, and made weak magnets' moments several times too large. Its competing phases and elements may have used any of our builds. Put on one zero, their energies agreed within 0.13 meV per atom in nine of ten, but about one magnetic run in fifty ended in another state."}, "notes": ["The moments are spins alone, and a site's is that within a sphere whose radius is about 0.4 of its atom's shortest bond.", "A label such as Sc1 counts that element's sites, in the structure's order.", "r²SCAN can give a metal moments that are too large, or that the real one lacks, and can choose the wrong order."], "caution": "Some of these results are doubtful; see the notes after them.", "values": {"magnetic_order": "antiferromagnetic", "kind_of_order_is_decided_in_this_method": true, "net_moment_μB_per_formula_unit": 0.0, "site_moments_μB": {"Sc1": [0.05, -0.05], "Ti": [1.37, -1.37]}, "list_of_orders": [{"order": "the ground state's order (spins opposed in all of the Ti–Ti pairs at 3.03 Å and 2/3 at 8.40 Å)", "energy_meV_per_magnetic_atom": -13.0}, {"order": "parallel spins", "energy_meV_per_magnetic_atom": 0}, {"order": "spins opposed in all of the Ti–Ti pairs at 3.03 Å and none at 8.40 Å", "energy_meV_per_magnetic_atom": 0.7}, {"order": "spins opposed in none of the Ti–Ti pairs at 3.03 Å and 2/3 at 8.40 Å", "energy_meV_per_magnetic_atom": 26}]}, "structure": {"cell": {"a": 8.398, "c": 6.074}, "sites": [["Sc", "4d", "1/3", "2/3", 0], ["Sc", "6g", 0.3174, 0, 0.25], ["Ti", "2b", 0, 0, 0], ["Al", "6g", 0.6576, 0, 0.25]], "relaxed_in": "r²SCAN", "starting_structure": "a calculated one from the Alexandria database"}, "ground_state": {"method": "r²SCAN", "program": "dft", "energy_above_hull_meV_per_atom": 18}, "notes_on_the_results": {"notes": ["By their coarse meshes of k-points, the list's energies can be several meV off.", "Spins are opposed in all of the Ti–Ti pairs at 3.04 Å. The spins form alternating (102) layers, 2.8 Å apart.", "This is the lowest state found from seven collinear starts. The list's distances and energies, per Ti, are from rougher runs with fewer k-points, on the structure relaxed from parallel spins. With the two compared states relaxed and with the full k-points, this state lies 12.8 meV per Ti below parallel spins. The list leaves out further states, from +41 up."]}}